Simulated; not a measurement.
{"formula": "CaAg2Se2", "space_group": "P-3m1", "property": "spin–orbit splittings at the band edges", "method": {"name": "r²SCAN with spin–orbit coupling", "program": "dft", "known_error": "In our tests on 11 semiconductors with no atom heavier than tellurium, r²SCAN's split-off energies were typically 5% under the measured ones (in Carrier and Wei, arXiv:cond-mat/0403409), while its gaps are usually too narrow, and its spin splittings have had only one test against measurement (Sakano et al., arXiv:1205.3005)."}, "notes": ["The bands, and so the gap, were made self-consistent with spin–orbit coupling, with no atom moved.", "The crystal has an inversion, which with time reversal keeps every level twofold, so no band's spins are split.", "The remaining notes are on the crystal's structure and ground state.", "r²SCAN puts Cu's and Ag's filled d levels too high, so such a compound's gap is typically 0.6 to 1.1 eV too narrow, and can close."], "values": {"r²SCAN_gap_without_the_coupling_eV": 1.04, "r²SCAN_gap_with_the_coupling_eV": 0.95, "valence_top_at": "Γ", "conduction_bottom_at": "Γ", "valence_spin_splitting_meV": 0, "valence_spin_splitting_coefficient_α_eV_Å": 0, "conduction_spin_splitting_meV": 0, "conduction_spin_splitting_coefficient_α_eV_Å": 0}, "structure": {"cell": {"a": 4.332, "c": 7.12}, "sites": [["Ag", "2d", "1/3", "2/3", 0.3885], ["Ca", "1a", 0, 0, 0], ["Se", "2d", "1/3", "2/3", 0.7746]], "relaxed_in": "r²SCAN", "starting_structure": "a calculated one, made by putting other elements into a structure from the Materials Project or the Crystallography Open Database and relaxing it with the learned potential PET-OMat"}, "ground_state": {"method": "r²SCAN", "program": "dft", "energy_above_hull_meV_per_atom": 14, "magnetic_order": "none"}, "notes_on_the_results": {"notes": ["Without the coupling, neither edge is a threefold level that lies clear of the other bands, so no split-off energy is given."]}, "run_times": {"this_property": ["r²SCAN+SOC single point with band energies (5 atoms, 108 k-points, with a search for the band edges over many further k-points): 9 s on 16 vCPUs (AMD EPYC)."]}}